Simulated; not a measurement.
{"formula": "LiNpMo2O8", "space_group": "C2", "property": "band gap", "method": {"name": "HSE06, without phonons or spin–orbit coupling", "program": "dft", "known_error": "We have no test on such magnets, and in our tests on four magnetic dioxides of actinides HSE06 missed the measured gap by 0.3 eV on average."}, "notes": ["Whether the gap is direct is judged in the zone of the magnetic cell, which is twice as large as the crystal's primitive cell and folds its bands.", "Spin–orbit coupling, which is left out, splits a partly filled f shell, and may change this gap markedly.", "The remaining notes are on the crystal's structure and ground state.", "A partly filled 5f shell has several states in r²SCAN, and a calculation can end in one that is up to 0.1 eV per atom above the lowest, with another gap and another ranking of the magnetic orders. An order of the 5f electrons can distort a crystal far more here than it really does: in our tests it strained a cubic one by 3.5%.", "The ground state's moments on neptunium are the spins alone, without the orbital moments that spin–orbit coupling brings. The real moments on neptunium, and their order, may be quite different, or they may vanish.", "r²SCAN puts the filled 5f levels of neptunium too high and the empty ones too low, so the real gap may be much wider than r²SCAN's, as it was by 1.5 to 2 eV in our tests of three dioxides.", "r²SCAN can choose the wrong magnetic order, or give one to a crystal that really has none."], "values": {"band_gap_eV": 1.62, "gap_type": "direct", "least_direct_gap_eV": 1.62, "band_gap_with_spin_orbit_eV": null}, "structure": {"cell": {"a": 7.387, "b": 11.384, "c": 5.173, "beta": 134.07}, "sites": [["Li", "2a", 0, 0, 0], ["Np", "2b", 0, 0.7118, 0.5], ["Mo", "2a", 0, 0.4575, 0], ["Mo", "2b", 0, 0.2018, 0.5], ["O", "4c", 0.1521, 0.5452, 0.9113], ["O", "4c", 0.1548, 0.1205, 0.4024], ["O", "4c", 0.2351, 0.3702, 0.3842], ["O", "4c", 0.237, 0.2862, 0.8891]], "relaxed_in": "r²SCAN", "starting_structure": "a calculated one from the Open Quantum Materials Database"}, "ground_state": {"method": "r²SCAN", "program": "dft", "energy_above_hull_meV_per_atom": 34, "band_gap_eV": 0.7, "band_gap_with_spin_orbit_eV": 0.5, "magnetic_order": "antiferromagnetic"}, "notes_on_the_results": {"notes": ["HSE06 with spin–orbit coupling isn't set up here for magnets. The change that the coupling makes in r²SCAN would leave a gap of 1.42 eV, but what it does to this partly filled shell there needn't hold in HSE06.", "The remaining notes are on the crystal's structure and ground state.", "The crystal's relaxation began in space group I-4 with 12 atoms in the primitive cell, and didn't keep that symmetry.", "A run with spin–orbit coupling can settle in several states, so it was started both afresh and from the saved density of a run without the coupling. The start from the density gives the values with the coupling, since it ended 34 meV per Np atom below the fresh start, which had a gap of 0.52 eV. These starts can't rule out a still lower state. Each run that read the density was on the DFT code, and its time includes a repeat of the run that saved it."]}, "run_times": {"this_property": ["HSE06 single point with band energies, 2 runs (24 atoms, 3×3×3 k-mesh, bands at 6 k-points, spin-polarised): 10 to 14 min each on 16 vCPUs (Intel Xeon).", "PBEsol+U single point, 2 runs (24 atoms, 8 k-points, spin-polarised): 20 to 48 s each on 4 vCPUs (Intel Xeon).", "PBEsol+U search for the lowest filling of the orbitals (24 atoms, 8 k-points, spin-polarised, light settings): 2.2 min on 4 vCPUs (Intel Xeon).", "Together these used 6.6 vCPU-hours."]}}